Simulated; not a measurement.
{"conductor": "CoSi2 (fluorite)", "space_group": "Fm-3m (225)", "shape": "a free-standing (111) film with both faces ending in Si that, as cut, lies 0.77 Å above the next layer, of Co", "atoms_in_the_bare_cut's_repeat": "Co13Si26", "nominal_thickness_nm_at_r²SCAN's_lattice": 3.99, "series": ["The (111) films of CoSi2 (fluorite) with both faces ending in Si that, as cut, lies 0.77 Å above the next layer, of Co"], "about": "The ballistic conductance counts the channels that are open along the current, with the atoms at rest. It's the most that this perfect periodic structure could pass, with ideal contacts, and isn't a resistivity: a real line conducts far less once it's longer than a mean free path, and roughness can scatter its surface's states most.", "method": "Plane-wave PAW DFT in VASP, in r²SCAN, PBEsol and RPBE, at 450 eV, with the datasets Si and Co, about 15 Å of vacuum and no dipole correction. The structure is r²SCAN's, and in PBEsol and RPBE it's scaled evenly to that method's own bulk volume, without being relaxed again. The self-consistent run, which gives the work function, has a Gaussian smearing of 0.06 eV, and k-points that span 60 Å or more. In its fixed potential we took the bands and their slopes at 61 k-points in r²SCAN. Our own script then continued each level linearly across its cell of that mesh, found the chemical potential at 300 K, and averaged the number of open channels over the electrons' energies. The bulk's values are calculated likewise, along the same direction. The nominal thickness is that of a layer that holds the conductor's atoms at the bulk's mean volume for an atom. The excess energy is at 0 K, over as much of the bulk crystal as its atoms make. 1 fΩ m² is 10⁻¹⁵ Ω m², and one quantum is 77.5 µS.", "structure_found_by": "It's a flat cut through the crystal. It keeps r²SCAN's bulk lattice along its plane, in the shortest repeat. PBEsol relaxed all its atoms, both as cut and from a shaken start with no symmetry. The shaken one ended no lower, to within 11 meV, so r²SCAN then relaxed the other. Longer repeats and other packings weren't searched, so it needn't be the lowest form, and a real film might reconstruct or break up. r²SCAN's relaxation has 0.1 eV of smearing, and k-points that span 40 Å or more. With those it also tried a start with parallel moments and one with mixed signs. No moment of 0.1 μB stayed that lowers the cell by 3 meV, so the final runs start with no spin.", "tests": "Our sums gave free electrons' exact conductance within 1% in one, two and three dimensions, but they can miscount at a node or a small gap, usually upwards, unless the mesh there is very fine. Several metals' bulk conductances are within about 1% of those that a second code, our DFT code, gave by another method, and CoSi's and CuAl2's within 3%. A finer mesh moved most tested bulks' by at most about 1%. In seven films, of Cu, Ru, Mo, NiAl, MoP, CoSi and NbAs, a cutoff of 600 eV, 5 Å more vacuum, denser k-points or a finer mesh for the bands moved r²SCAN's conductance by at most 1.1%, its excess energy by 0.4% and its work function by 0.03 eV (0.7%). ", "lab_check": "The conductance hasn't been checked against measurements. The work functions missed our check, on 24 clean faces of ten elements, in films of 1.5 nm or more, against Derry, Kern and Worth's recommended values (as arXiv:1902.07811 quotes them). On average r²SCAN's were 0.28 eV (5.9%) off, PBEsol's 0.20 eV (4.2%) and RPBE's 0.41 eV (8.7%), mostly too low, where our mark was 5%. Their changes between faces were 38 to 43% off, against a mark of 35%, though about 89% had the right sign.", "results": {"r²SCAN": {"ballistic_conductance_along": {"[10-1]": {"in_quanta_of_2e2_over_h_per_nm_of_width": 38.6, "per_area_of_the_cross_section_per_fOhm_m2": 0.751, "the_bulk's_per_fOhm_m2": 0.799, "over_the_bulk's": 0.94, "quanta_with_the_chemical_potential_shifted_by_eV": {"-0.2": 41.9, "-0.1": 39.6, "+0.1": 37.0, "+0.2": 34.1}, "conductivity_over_the_bulk's_if_all_states_had_one_lifetime": 0.782}, "[1-21]": {"in_quanta_of_2e2_over_h_per_nm_of_width": 38.8, "per_area_of_the_cross_section_per_fOhm_m2": 0.754, "the_bulk's_per_fOhm_m2": 0.812, "over_the_bulk's": 0.929, "quanta_with_the_chemical_potential_shifted_by_eV": {"-0.2": 41.6, "-0.1": 39.6, "+0.1": 36.9, "+0.2": 34.4}, "conductivity_over_the_bulk's_if_all_states_had_one_lifetime": 0.782}}, "density_of_states_at_the_chemical_potential_per_eV_and_atom_of_the_conductor": 0.391, "the_bulk's_density_of_states": 0.32, "work_function_eV": 5.19, "excess_energy_eV_per_atom": 0.066, "excess_energy_per_nominal_surface_J_m2": 1.7}, "PBEsol": {"lengths_scaled_by": 0.9999, "ballistic_conductance_along": {"[10-1]": {"in_quanta_of_2e2_over_h_per_nm_of_width": 38.4, "per_area_of_the_cross_section_per_fOhm_m2": 0.746, "the_bulk's_per_fOhm_m2": 0.804, "over_the_bulk's": 0.928, "quanta_with_the_chemical_potential_shifted_by_eV": {"-0.2": 41.7, "-0.1": 39.6, "+0.1": 36.6, "+0.2": 34.0}, "conductivity_over_the_bulk's_if_all_states_had_one_lifetime": 0.755}, "[1-21]": {"in_quanta_of_2e2_over_h_per_nm_of_width": 38.7, "per_area_of_the_cross_section_per_fOhm_m2": 0.751, "the_bulk's_per_fOhm_m2": 0.819, "over_the_bulk's": 0.917, "quanta_with_the_chemical_potential_shifted_by_eV": {"-0.2": 41.6, "-0.1": 39.6, "+0.1": 36.8, "+0.2": 34.3}, "conductivity_over_the_bulk's_if_all_states_had_one_lifetime": 0.755}}, "density_of_states_at_the_chemical_potential_per_eV_and_atom_of_the_conductor": 0.41, "the_bulk's_density_of_states": 0.337, "work_function_eV": 5.13, "excess_energy_eV_per_atom": 0.068, "excess_energy_per_nominal_surface_J_m2": 1.73}, "RPBE": {"lengths_scaled_by": 1.0134, "ballistic_conductance_along": {"[10-1]": {"in_quanta_of_2e2_over_h_per_nm_of_width": 37.9, "per_area_of_the_cross_section_per_fOhm_m2": 0.727, "the_bulk's_per_fOhm_m2": 0.783, "over_the_bulk's": 0.928, "quanta_with_the_chemical_potential_shifted_by_eV": {"-0.2": 41.4, "-0.1": 39.2, "+0.1": 36.2, "+0.2": 33.5}, "conductivity_over_the_bulk's_if_all_states_had_one_lifetime": 0.762}, "[1-21]": {"in_quanta_of_2e2_over_h_per_nm_of_width": 38.0, "per_area_of_the_cross_section_per_fOhm_m2": 0.729, "the_bulk's_per_fOhm_m2": 0.798, "over_the_bulk's": 0.914, "quanta_with_the_chemical_potential_shifted_by_eV": {"-0.2": 41.3, "-0.1": 39.2, "+0.1": 36.3, "+0.2": 33.7}, "conductivity_over_the_bulk's_if_all_states_had_one_lifetime": 0.762}}, "density_of_states_at_the_chemical_potential_per_eV_and_atom_of_the_conductor": 0.426, "the_bulk's_density_of_states": 0.354, "work_function_eV": 4.99, "excess_energy_eV_per_atom": 0.053, "excess_energy_per_nominal_surface_J_m2": 1.33}}, "agreement_on_the_conductance_per_area": {"[10-1]": {"range_across_methods_as_percent_of_their_mean": 3, "it_is": "below the bulk's in every method"}, "[1-21]": {"range_across_methods_as_percent_of_their_mean": 3, "it_is": "below the bulk's in every method"}}, "inside_the_film": {"about": "In r²SCAN. The shares of the conductance along [10-1] weigh each state by its projections on the atoms' spheres, which favour d orbitals.", "layers": 39, "spacings_of_the_top_layers_in_the_bulk_and_here_A": [[0.767, 0.65], [0.767, 0.77], [1.534, 1.517]], "percent_of_the_conductance_by_layer_from_the_top": [["Si", 1.4], ["Co", 7.6], ["Si", 1.0], ["Si", 0.8], ["Co", 6.0], ["Si", 0.8], ["Si", 0.8], ["Co", 5.9], ["Si", 0.7], ["Si", 0.8], ["Co", 5.6], ["Si", 0.8], ["Si", 0.7], ["Co", 5.5], ["Si", 0.8], ["Si", 0.8], ["Co", 5.7], ["Si", 0.7], ["Si", 0.8], ["Co", 5.7], ["Si", 0.8], ["Si", 0.7], ["Co", 5.7], ["Si", 0.8], ["Si", 0.8], ["Co", 5.5], ["Si", 0.7], ["Si", 0.8], ["Co", 5.6], ["Si", 0.8], ["Si", 0.7], ["Co", 5.9], ["Si", 0.8], ["Si", 0.8], ["Co", 6.0], ["Si", 0.8], ["Si", 1.0], ["Co", 7.6], ["Si", 1.4]], "surface_states": {"about": "States with over three quarters of their weight within 5 Å of the outermost atoms. We haven't tested which of them are topological.", "percent_of_the_conductance": 4, "percent_of_the_atoms_that_lie_there": 31}}, "structure_in_r²SCAN": {"repeat_A": [[3.757, 0.0, 0.0], [1.8785, 3.2536, 0.0]], "currents'_directions": {"[10-1]": [1.0, 0.0, 0.0], "[1-21]": [0.0, -1.0, 0.0]}, "atoms_A": [["Si", 3.757, 2.169, 7.595], ["Co", 1.878, 1.085, 8.245], ["Si", 0.0, 0.0, 9.015], ["Si", 1.878, 1.085, 10.532], ["Co", 0.0, 0.0, 11.315], ["Si", 3.757, 2.169, 12.07], ["Si", 0.0, 0.0, 13.617], ["Co", 3.757, 2.169, 14.372], ["Si", 1.878, 1.085, 15.133], ["Si", 3.757, 2.169, 16.674], ["Co", 1.878, 1.085, 17.435], ["Si", 0.0, 0.0, 18.209], ["Si", 1.878, 1.085, 19.739], ["Co", 0.0, 0.0, 20.511], ["Si", 3.757, 2.169, 21.275], ["Si", 0.0, 0.0, 22.814], ["Co", 3.757, 2.169, 23.579], ["Si", 1.878, 1.085, 24.347], ["Si", 3.757, 2.169, 25.883], ["Co", 1.878, 1.085, 26.65], ["Si", 0.0, 0.0, 27.417], ["Si", 1.878, 1.085, 28.953], ["Co", 0.0, 0.0, 29.721], ["Si", 3.757, 2.169, 30.486], ["Si", 0.0, 0.0, 32.025], ["Co", 3.757, 2.169, 32.789], ["Si", 1.878, 1.085, 33.561], ["Si", 3.757, 2.169, 35.091], ["Co", 1.878, 1.085, 35.865], ["Si", 0.0, 0.0, 36.626], ["Si", 1.878, 1.085, 38.167], ["Co", 0.0, 0.0, 38.928], ["Si", 3.757, 2.169, 39.683], ["Si", 0.0, 0.0, 41.23], ["Co", 3.757, 2.169, 41.985], ["Si", 1.878, 1.085, 42.768], ["Si", 3.757, 2.169, 44.285], ["Co", 1.878, 1.085, 45.055], ["Si", 0.0, 0.0, 45.705]]}, "run_times": ["r²SCAN relaxation of a bulk crystal, in VASP, 2 runs (3 atoms): 20 to 49 s each on 16 vCPUs (AMD EPYC).", "r²SCAN bands of a bulk crystal, in VASP (3 atoms): 301 s on 32 vCPUs (AMD EPYC).", "PBEsol relaxation of a bulk crystal, in VASP, 2 runs (3 atoms): 12 to 26 s each on 16 vCPUs (AMD EPYC).", "PBEsol bands of a bulk crystal, in VASP (3 atoms): 138 s on 32 vCPUs (AMD EPYC).", "RPBE relaxation of a bulk crystal, in VASP, 2 runs (3 atoms): 9 to 20 s each on 16 vCPUs (AMD EPYC).", "RPBE bands of a bulk crystal, in VASP (3 atoms): 169 s on 32 vCPUs (AMD EPYC).", "PBEsol relaxation of a film, in VASP, 2 runs (39 atoms): 656 to 2,297 s each on 32 vCPUs (AMD EPYC).", "r²SCAN relaxation of a film, in VASP (39 atoms): 1,093 s on 32 vCPUs (AMD EPYC).", "r²SCAN single point of a film, in VASP, 2 runs (39 atoms): 3,208 to 4,113 s each on 32 vCPUs (AMD EPYC, Intel Xeon).", "r²SCAN bands of a film, in VASP (39 atoms): 2,319 s on 32 vCPUs (AMD EPYC).", "r²SCAN single point of a bulk crystal, in VASP (3 atoms): 129 s on 16 vCPUs (AMD EPYC).", "PBEsol bands of a film, in VASP (39 atoms): 1,165 s on 32 vCPUs (AMD EPYC).", "PBEsol single point of a bulk crystal, in VASP (3 atoms): 29 s on 16 vCPUs (AMD EPYC).", "RPBE bands of a film, in VASP (39 atoms): 978 s on 32 vCPUs (AMD EPYC).", "RPBE single point of a bulk crystal, in VASP (3 atoms): 45 s on 16 vCPUs (AMD EPYC)."]}